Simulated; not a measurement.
{"conductor": "CoSi2 (fluorite)", "boundary": "Σ5 (310)[001] symmetric tilt boundary", "disorientation_deg": 36.9, "guest": "F as an interstitial", "series": ["The resistance that guests add to the Σ5 (310)[001] symmetric tilt boundary of CoSi2 (fluorite)", "The resistance that F adds to conductors' grain boundaries"], "method": "Landauer transmission at zero bias between two semi-infinite perfect crystals, from plane-wave PAW DFT in our DFT code, in r²SCAN, PBEsol and LAK (the meta-GGA of Lebeda, Aschebrock and Kümmel), all on one structure. The junction's potential comes from a slab of 352 atoms, with about 15 Å or more of each crystal, k-points that span 38 Å or more, a Gaussian smearing of 0.1 eV and no search for lower electronic states. Each crystal's potential comes from a bulk run of its own. The plane waves fade out smoothly around 570 eV in r²SCAN, 510 eV in PBEsol and 570 eV in LAK. The conductance per area, G, is averaged over the electrons' energies at 300 K, with the atoms at rest, and is summed over 312 inequivalent k-points in r²SCAN, which the program refined. With G₁ and G₂ the perfect crystals' ballistic conductances, the specific resistance is 1/G − (1/G₁ + 1/G₂)/2, a formula that takes the arriving electrons' directions to be randomised. 1 fΩ m² is 10⁻¹⁵ Ω m². Those sizes and methods are of the cell with 1.12 guests per nm². The clean boundary has the same cutoffs, in its own repeat.", "structure_found_by": "The clean boundary is flat, ordered and at 0 K. 6,984 trials on interatomic potentials, ranked by the learned potential PET-MAD, proposed its forms, at the crystal's own composition. r²SCAN relaxed the best in a periodic bicrystal, whose boundaries are about 12 Å apart, and this is the lowest that ended soundly, or the simplest that ties with it. It was then set between two perfect crystals at r²SCAN's lattice, which were held at the offset of that bicrystal's grains, and r²SCAN relaxed the 19 Å between them again, in a slab with about 7 Å or more of each. At 1.12 guests per nm², a learned potential proposed the guest's sites, r²SCAN relaxed 6 of them, and the lowest sound one was taken. Every cell was relaxed as a bicrystal with guests at one of its two boundaries, whose grains could part and slide, and then between perfect crystals as the clean one was. The guests are an ordered array, and not a random one. The dilute guest had no moment over 0.1 μB, so no cell has spin.", "tests": "On 15 ordered grain boundaries in 11 conductors, 25 Å of each crystal in the slab changed the resistance by at most 0.5%. Relaxing a region about 10 Å thicker around each of those boundaries changed its resistance by at most 2%. As a second code, SIESTA with TBtrans repeated 200 of our smaller ordered boundaries in PBEsol, on the same structures and by the same formula. Of those, 95 had a guest, and 183 were drawn at random. It gave no result on 2 more. Our DFT code's whole resistance differed from SIESTA's by a median 1.3%, and by at most 20%. In seven null tests, in which the guest was the host's own atom in a shaken supercell, the resistance came within 1.5% of the clean boundary's, and our margin for a real change is twice that. Without the refined run, what the guests add in the main method moved by a median 0.2% of the clean boundary's resistance, and by at most 3%, in 51 cells of 19 cases. A null test at copper's coherent twin was then 3.6% off, so without that run the margin is 7% at a boundary that reflects under a tenth.", "lab_check": "We found no usable measurement of what a known amount of an impurity adds to a boundary's resistance. On elemental metals' clean boundaries this method missed its lab check, as in earlier studies, since real polycrystals resisted up to several times as much.", "doubts": ["Some of these results are doubtful; see the notes after them."], "the_dilute_site": {"about": "In r²SCAN, PBEsol and RPBE, on r²SCAN's structures, scaled to each method's lattice, at a fixed length and at 0 K. A negative energy favours the boundary over the guest's lowest such site in the bulk. That form was also relaxed in a larger cell, of 324 sites, and these energies count from there. In 20 tests, twice the area moved such an energy by about 0.04 eV on average (3 to 6% of the mean size), and by 0.2 eV at most. The lab check above isn't of these energies.", "sort": "an added atom", "distance_from_the_boundary's_plane_A": 1.7, "segregation_energy_eV": {"r²SCAN": -1.48, "PBEsol": -1.29, "RPBE": -1.36}}, "by_coverage": [{"guests_per_nm2": 1.12, "guests'_spacing_along_their_rows_and_between_those_A": [8.4, 10.6], "doubts": ["Some of these results are doubtful; see the notes after them."], "results": {"r²SCAN": {"specific_resistance_fOhm_m2": 3.05, "conductance_per_fOhm_m2": 0.2322, "perfect_crystal's_ballistic_conductance_per_fOhm_m2": 0.795, "percent_of_channels_reflected": 70.8, "program's_estimate_of_the_k_sum's_error_in_the_conductance_percent": 0.9}, "PBEsol": {"specific_resistance_fOhm_m2": 2.84, "conductance_per_fOhm_m2": 0.2452, "perfect_crystal's_ballistic_conductance_per_fOhm_m2": 0.808, "percent_of_channels_reflected": 69.7, "program's_estimate_of_the_k_sum's_error_in_the_conductance_percent": 0.8}, "LAK": {"specific_resistance_fOhm_m2": 3.25, "conductance_per_fOhm_m2": 0.2212, "perfect_crystal's_ballistic_conductance_per_fOhm_m2": 0.787, "percent_of_channels_reflected": 71.9, "program's_estimate_of_the_k_sum's_error_in_the_conductance_percent": 0.9}}, "clean_boundary's_specific_resistance_fOhm_m2": {"r²SCAN": 2.35, "PBEsol": 2.23, "LAK": 2.47}, "added_resistance_fOhm_m2": {"r²SCAN": 0.7, "PBEsol": 0.61, "LAK": 0.78}, "added_as_percent_of_the_clean": {"r²SCAN": 30, "PBEsol": 28, "LAK": 31}, "agreement": "All 3 methods with a value have it raise the resistance, by 28% to 31%.", "in_r²SCAN": {"guest's_neighbours_within_1.25_times_its_shortest_bonds_A": {"Si": [1.8, 1.85]}, "widening_over_the_clean_boundary_A": 0.1, "grains'_slide_from_the_start_A": 0.03, "largest_change_in_a_distance_under_3.5_A_from_the_start_A": 0.03, "guest's_Bader_charge_e": -0.99}, "notes_on_the_results": {"doubts": ["In r²SCAN and PBEsol and LAK this cell or the clean one lacks the second, refined self-consistent run, so their difference is less sure."]}}], "the_boundary": {"about": "In r²SCAN, for the clean boundary in the periodic bicrystal. A bond joins unlike atoms within 2.88 Å. An atom is disturbed if its neighbours lie, as a root mean square, over a tenth of the shortest bond from their places in either grain.", "lattice_constants_A": [5.316, 5.316, 5.316], "energy_J_m2": 1.29, "excess_volume_A3_per_A2": 0.22, "repeat's_area_A2": 89.4, "the_boundary's_plane_is": "no mirror or glide plane", "disturbed_atoms_per_nm2": 56.0, "net_bonds_missing_per_nm2": 7.8, "shortest_distances_A": {"bicrystal": {"Co–Co": 2.49, "Co–Si": 2.18, "Si–Si": 2.38}, "bulk": {"Co–Co": 3.76, "Co–Si": 2.3, "Si–Si": 2.66}}}, "structure_at_1.12_guests_per_nm2": {"guest's_place_among_the_atoms_between_counted_from_0": 75, "repeat_in_the_plane_A": [[10.6311, 0.0, 0.0], [0.0, 8.4046, 0.0]], "lower_crystal": {"fills_the_heights_below_A": 3.241, "vectors_A": [[-5.3155, 0.0, 0.0], [0.0, -8.4046, 0.0], [2.6578, -2.5214, 0.8405]], "atoms_A": [["Co", 5.306, 5.183, 4.502], ["Si", 6.635, 4.342, 6.182], ["Si", 9.292, 2.661, 9.544]]}, "atoms_between_A": [["Si", 1.327, 3.497, 3.669], ["Si", 6.634, 3.501, 3.666], ["Si", 9.287, 3.499, 3.667], ["Si", 3.977, 3.5, 3.667], ["Co", 2.652, 7.706, 3.659], ["Co", 7.96, 7.706, 3.656], ["Si", 3.985, 0.975, 4.506], ["Si", 9.281, 0.987, 4.494], ["Si", 1.325, 0.985, 4.496], ["Si", 6.628, 0.976, 4.509], ["Co", 5.307, 5.183, 4.5], ["Co", -0.011, 5.18, 4.498], ["Si", 6.631, 6.866, 5.345], ["Si", 1.319, 6.865, 5.335], ["Si", 3.986, 6.866, 5.342], ["Si", 9.289, 6.864, 5.333], ["Co", 7.947, 2.662, 5.355], ["Co", 2.662, 2.654, 5.357], ["Si", 9.28, 4.351, 6.169], ["Si", 3.989, 4.342, 6.185], ["Si", 6.629, 4.35, 6.19], ["Si", 1.343, 4.356, 6.156], ["Co", -0.016, 0.147, 6.167], ["Co", 5.307, 0.144, 6.209], ["Si", 9.274, 1.819, 7.023], ["Co", 2.66, 6.034, 7.02], ["Si", 1.33, 1.809, 7.029], ["Co", 7.961, 6.038, 7.032], ["Si", 6.629, 1.833, 7.063], ["Si", 3.969, 1.817, 7.058], ["Co", 0.012, 3.522, 7.816], ["Si", 1.315, 7.708, 7.829], ["Si", 9.285, 7.728, 7.835], ["Si", 3.998, 7.69, 7.887], ["Si", 6.604, 7.68, 7.896], ["Co", 5.309, 3.528, 7.902], ["Si", 1.311, 5.221, 8.678], ["Si", 9.332, 5.222, 8.672], ["Si", 3.943, 5.177, 8.709], ["Si", 6.697, 5.16, 8.724], ["Co", 7.932, 0.962, 8.757], ["Co", 2.619, 0.934, 8.759], ["Si", 9.292, 2.67, 9.418], ["Si", 3.915, 2.701, 9.488], ["Si", 1.319, 2.676, 9.502], ["Co", 0.009, 6.984, 9.561], ["Si", 6.632, 2.725, 9.635], ["Co", 5.31, 6.791, 9.655], ["Si", 3.979, 0.105, 10.361], ["Si", 9.32, 0.216, 10.361], ["Si", 6.585, 0.114, 10.397], ["Co", 8.149, 4.317, 10.411], ["Co", 2.57, 4.364, 10.44], ["Si", 1.294, 0.272, 10.575], ["Si", 9.222, 6.177, 11.122], ["Si", 1.356, 6.184, 11.157], ["Co", 5.151, 1.875, 11.182], ["Si", 3.884, 6.072, 11.208], ["Si", 6.68, 5.865, 11.208], ["Co", 10.53, 2.102, 11.236], ["Co", 10.598, 4.626, 12.054], ["Si", 4.181, 3.781, 12.257], ["Si", 1.762, 3.175, 12.293], ["Co", 6.507, 3.693, 12.297], ["Si", 3.334, 1.249, 12.422], ["Co", 7.862, 7.581, 12.44], ["Si", 8.749, 3.293, 12.47], ["Si", 6.905, 1.368, 12.477], ["Co", 2.576, 7.536, 12.569], ["Si", 9.306, 0.981, 12.662], ["Si", 1.291, 5.665, 13.608], ["Si", 6.648, 5.736, 13.61], ["Si", 9.298, 5.736, 13.627], ["Si", 3.884, 5.896, 13.638], ["Co", 5.12, 1.886, 13.69], ["F", 0.832, 1.381, 14.18], ["Co", 2.762, 3.999, 14.32], ["Si", 6.544, 8.353, 14.459], ["Co", 7.953, 4.117, 14.466], ["Si", 3.975, 8.389, 14.47], ["Si", 1.492, 8.091, 14.521], ["Si", 9.128, 8.111, 14.539], ["Co", 5.282, 6.629, 15.194], ["Co", 0.001, 6.618, 15.258], ["Si", 6.578, 2.462, 15.369], ["Si", 9.079, 2.46, 15.429], ["Si", 1.495, 2.466, 15.457], ["Si", 3.963, 2.399, 15.5], ["Si", 1.334, 4.922, 16.099], ["Si", 3.975, 4.93, 16.135], ["Co", 7.903, 0.69, 16.145], ["Si", 9.269, 4.944, 16.154], ["Si", 6.607, 4.953, 16.166], ["Co", 2.685, 0.665, 16.241], ["Co", 10.612, 3.202, 16.885], ["Si", 6.586, 7.414, 17.005], ["Si", 9.285, 7.436, 17.023], ["Si", 4.001, 7.39, 17.011], ["Si", 1.286, 7.435, 17.029], ["Co", 5.292, 3.284, 17.079], ["Co", 2.618, 5.735, 17.806], ["Si", 9.258, 1.542, 17.848], ["Si", 1.299, 1.529, 17.862], ["Co", 7.951, 5.762, 17.838], ["Si", 6.611, 1.554, 17.855], ["Si", 3.983, 1.559, 17.914], ["Si", 9.292, 4.057, 18.649], ["Si", 1.276, 4.057, 18.657], ["Co", 10.591, 8.28, 18.695], ["Co", 5.292, 8.261, 18.698], ["Si", 6.643, 4.091, 18.721], ["Si", 3.93, 4.081, 18.72], ["Si", 9.272, 6.586, 19.534], ["Si", 3.946, 6.581, 19.524], ["Si", 1.298, 6.576, 19.517], ["Si", 6.62, 6.585, 19.541], ["Co", 7.955, 2.389, 19.531], ["Co", 2.606, 2.393, 19.543], ["Si", 6.621, 0.703, 20.378], ["Si", 1.295, 0.698, 20.387], ["Si", 9.266, 0.7, 20.388], ["Si", 3.95, 0.7, 20.384], ["Co", 5.281, 4.908, 20.378], ["Co", 10.597, 4.894, 20.35], ["Si", 3.954, 3.222, 21.222], ["Si", 9.272, 3.224, 21.217], ["Si", 6.614, 3.222, 21.219], ["Si", 1.288, 3.225, 21.224], ["Co", 2.62, 7.417, 21.209], ["Co", 7.946, 7.421, 21.22], ["Si", 1.288, 5.739, 22.047], ["Si", 6.613, 5.744, 22.055], ["Si", 3.951, 5.745, 22.056], ["Si", 9.276, 5.737, 22.049], ["Co", 10.597, 1.543, 22.063], ["Co", 5.284, 1.54, 22.058]], "upper_crystal": {"fills_the_heights_above_A": 22.477, "vectors_A": [[5.3155, 0.0, 0.0], [0.0, 8.4046, 0.0], [-2.6578, 2.5214, 0.8405]], "atoms_A": [["Co", -0.033, 8.265, 18.695], ["Si", -1.362, 9.105, 20.376], ["Si", -4.02, 10.786, 23.738]]}}, "notes_on_the_results": {"doubts": ["Few or none of the search's random starts led straight to this form, so a lower one may well exist."]}, "run_times": ["r²SCAN relaxation between two leads, in our DFT code (231 atoms): 19 s on one H200.", "r²SCAN relaxation of a bicrystal and its third vector, in our DFT code, 2 runs (174 to 175 atoms): 73 to 162 s each on 32 vCPUs (AMD EPYC).", "r²SCAN relaxation between two leads, in our DFT code (232 atoms): 414 s on 32 vCPUs (Intel Xeon).", "r²SCAN transmission in our DFT code, 2 runs (351 to 352 atoms): 442 to 468 s each on one H100.", "PBEsol transmission in our DFT code, 2 runs (351 to 352 atoms): 406 to 413 s each on one H100.", "LAK transmission in our DFT code, 2 runs (351 to 352 atoms): 442 to 471 s each on one H100."]}